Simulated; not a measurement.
{"formula": "Os3Sn7", "space_group": "Im-3m", "property": "electric field gradients and quadrupole couplings", "method": {"name": "r²SCAN", "program": "dft", "known_error": "These runs use's own PAW data, which differ from the ground state's."}, "notes": ["The gradients are for atoms at rest. Vzz is the tensor's principal value of largest size. A coupling is the size of eQVzz/h, for the isotope's tabulated quadrupole moment Q (Stone, IAEA, INDC(NDS)-0833, 2021). A site's number counts its element's sites in the structure's order.", "Spin–orbit coupling is left out, which can move the gradients at and beside Os and Sn. In our tests it moved some heavy elements' by next to nothing, and Bi's in Bi₂Se₃ by over half.", "We haven't compared a gradient at Os with measurement, so the known error doesn't cover it.", "The remaining notes are on the crystal's structure and ground state.", "The measured crystal that matches it was made under high pressure, and may be only metastable at normal pressure.", "r²SCAN puts grey tin, the reference for Sn, about 0.1 eV per atom too far below white tin, the metal (against the real difference in Mehl et al., arXiv:2010.07168). So a metal's formation energy can be about 0.1 eV too high for each Sn atom, as our fit to measured intermetallics also finds, with a wide scatter. That changes its energy above the hull only where elemental Sn is a competing phase."], "caution": "Some of these results are doubtful; see the notes after them.", "values": {"sites": {"Os": {"Vzz_1e21_V_per_m2": -16.0, "asymmetry": 0.0, "Vzz_axis": "along ⟨100⟩ (towards a neighbouring Os)", "isotope": "189Os", "quadrupole_coupling_size_MHz": 333, "highest_NQR_line_MHz": 166}, "Sn1": {"Vzz_1e21_V_per_m2": -23.6, "asymmetry": 0.0}, "Sn2": {"Vzz_1e21_V_per_m2": 12.7, "asymmetry": 0.0}}}, "structure": {"cell": {"a": 9.43}, "sites": [["Os", "12e", 0.3439, 0, 0], ["Sn", "12d", 0.25, 0, 0.5], ["Sn", "16f", 0.1605, 0.1605, 0.1605]], "relaxed_in": "r²SCAN", "starting_structure": "a measured one from the Crystallography Open Database"}, "ground_state": {"method": "r²SCAN", "program": "dft", "energy_above_hull_meV_per_atom": 52, "magnetic_order": "none"}, "notes_on_the_results": {"notes": ["Among the atoms of Os, Vzz lies along 3 different directions.", "By Löwdin's projections in the DFT code, Os's d orbitals hold 7.36 electrons, and dxy + dx²−y² − (dxz + dyz)/2 − dz² is −0.02, with z along the axis of Vzz. These counts move charge from anions to cations, so they compare only between sites with like neighbours, and to about 0.03 electron. A positive imbalance makes Vzz more positive, but uneven p orbitals, which aren't counted, often outweigh it.", "At Sn1 and Sn2, a coarser mesh of k-points may change the gradient by up to a quarter, or by 0.04 × 10²¹ V/m² where it is small."]}, "run_times": {"this_property": ["r²SCAN single point with electric field gradients (20 atoms, 8×8×8 k-mesh): 2.3 min on 4 vCPUs (Intel Xeon).", "r²SCAN single point with electric field gradients on a coarser k-mesh as a check (20 atoms, 6×6×6 k-mesh): 87 s on 4 vCPUs (Intel Xeon).", "r²SCAN single point (20 atoms, 6×6×6 k-mesh): 38 s on 4 vCPUs (AMD EPYC).", "Together these used 17 vCPU-minutes."]}}